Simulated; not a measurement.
{"formula": "Nb9MoO25", "space_group": "C2", "property": "surface energy and work function", "of": {"face": "(0 0 1)", "terminations": ["O, with NbO at 0.79 Å and O at 1.38 Å beneath it as cut", "O, with O at 1.43 Å beneath it as cut"]}, "method": {"name": "r²SCAN+U (U = 2.7 eV on Mo) on a slab", "program": "dft", "known_error": "In our r²SCAN tests on four faces of Fe and Ni, work functions were 0.25 to 1.0 eV too low, and Fe's mean surface energy matched measurement; other magnets' are untested. No slab in those tests had a U."}, "notes": ["The slab was started in the crystal's magnetic order, and no other was tried at the face.", "The surface stress is rough: in our test on one face of a metal, it went from 0.8 to 1.9 N/m with the mesh and the thickness.", "The cut isn't flat, but goes round some atoms.", "The cut breaks 9.3 Nb–O (2.01 to 2.16 Å) bonds per nm², for the two new faces together.", "The slab's two sides differ, so its energy and stress are their means, and any pair of numbers is in the order of the terminations.", "With a U, the d or f electrons at a face may have several states, and no other was sought.", "The slab is bare and stoichiometric. A learned potential (PET-OMat) chose its cut and starting positions, from which r²SCAN+U relaxed it, with its middle held. A reconstruction may have been missed, and no other thickness was tried.", "The remaining notes are on the crystal's structure and ground state.", "r²SCAN+U can choose the wrong magnetic order, or give one to a crystal that really has none."], "caution": "The crystal's structure or ground state is in some doubt; see the notes after the results.", "values": {"mean_surface_energy_J_per_m2": 1.14, "work_function_eV": [4.45, 8.64], "mean_tensile_surface_stress_averaged_over_directions_N_per_m": 0.6, "outer_atoms_move_out_from_slab_middle_A": [{"O": 0.32}, {"O": -0.08}]}, "structure": {"cell": {"a": 22.481, "b": 3.821, "c": 15.897, "beta": 135}, "sites": [["Nb", "2a", 0, 0, 0], ["Nb", "4c", 0.0971, 0.9725, 0.3181], ["Nb", "4c", 0.124, 0.9639, 0.807], ["Nb", "4c", 0.183, 0.476, 0.559], ["Nb", "4c", 0.2209, 0.9678, 0.1238], ["Mo", "2b", 0, 0.2199, 0.5], ["O", "2a", 0, 0.479, 0], ["O", "4c", 0.0154, 0.9693, 0.7365], ["O", "4c", 0.0498, 0.9753, 0.1672], ["O", "4c", 0.0568, 0.4707, 0.4827], ["O", "4c", 0.074, 0.9693, 0.6308], ["O", "4c", 0.1112, 0.472, 0.3634], ["O", "4c", 0.1173, 0.9722, 0.0675], ["O", "4c", 0.1484, 0.4675, 0.8072], ["O", "4c", 0.1588, 0.9724, 0.5104], ["O", "4c", 0.1768, 0.9683, 0.9636], ["O", "4c", 0.2132, 0.9711, 0.39], ["O", "4c", 0.2211, 0.4701, 0.7057], ["O", "4c", 0.2478, 0.9681, 0.859]], "relaxed_in": "r²SCAN+U (U = 2.7 eV on Mo)", "starting_structure": "a guess, made by putting other elements into another crystal's structure, and relaxing or resizing it with learned potentials", "slab": {"atoms": 35, "thickness_A": 11.2, "surface_cell": {"a": 3.82, "b": 11.4, "gamma": 99.6}}}, "ground_state": {"method": "r²SCAN+U", "program": "dft", "energy_above_hull_meV_per_atom": 15, "magnetic_order": "ferromagnetic", "kind_of_order_is_decided_in_this_method": false}, "notes_on_the_results": {"notes": ["Another cut of this face gives 1.06 J/m², as the mean of its two sides.", "The remaining notes are on the crystal's structure and ground state.", "The ground state's Fermi level lies about 0.2 eV above a gap of about 2.7 eV, with 1 electron between them for every 35 atoms. A functional without exact exchange, or a high symmetry, can spread out a carrier that the real crystal traps.", "The crystal comes out as a metal with its U, which suits insulators: a U favours moments, and an order of charges or orbitals that would open a gap can be missed."]}, "run_times": {"this_property": ["The learned potential PET-OMat, first guess at the structure, which DFT may not use (35 atoms): 9 s on 4 vCPUs (AMD EPYC).", "The learned potential PET-OMat, screening and relaxations of candidate slabs, 5 runs: from 2.3 min (at most 96 atoms, 1 face) to 7.7 min (at most 174 atoms, 9 faces) on 16 vCPUs, summing to 20 min.", "r²SCAN+U relaxation in a fixed cell, 6 runs (spin-polarised, cell with vacuum): from 3.1 min (35 atoms, 40 k-points, 8 steps) to 21 min (70 atoms, 30 k-points, 13 steps) on 16 vCPUs (Intel Xeon), summing to 58 min.", "r²SCAN+U single point, 9 runs (spin-polarised): from 3.5 min (35 atoms, 450 k-points) to 14 min (35 atoms, 540 k-points) on 16 vCPUs, summing to 66 min.", "r²SCAN+U single point with band energies, 2 runs (70 atoms, 60 k-points, bands at 21 k-points, spin-polarised, cell with vacuum): 4.8 to 10 min each on 16 vCPUs.", "Together these used 42 vCPU-hours.", "These runs were for 6 cuts of its faces together."]}}